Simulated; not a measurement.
{"formula": "KCdZnF6", "space_group": "P312", "property": "Bader charges", "method": {"name": "r²SCAN, with Bader's analysis of the density", "program": "our DFT code", "known_error": "In our tests on over 100 crystals, our DFT code's and VASP's mean charges of an element differed by 0.01 e in the median, and by about 0.3 e at most, in perchlorates, where our DFT code's match a calculation with all the electrons."}, "notes": ["A Bader charge is not an oxidation state: in a salt it's usually smaller, and in an alloy it also counts how the atoms share the space.", "Our own script averages the atoms' charges, and gives any maximum of the density on a bond between two like atoms of a non-metal or metalloid to those atoms.", "Electrons between the atoms, as in an electride, count as an atom's unless the density has a maximum there.", "The remaining notes are on the crystal's structure and ground state.", "Without a U, r²SCAN can turn an insulating oxide or halide with moments into a metal.", "r²SCAN can give a metal moments that are too large, or that the real one lacks, and can choose the wrong order."], "caution": "The crystal's structure or ground state is in some doubt; see the notes after the results.", "structure": {"cell": {"a": 5.587, "c": 5.516}, "sites": [["K", "1a", 0, 0, 0], ["Cd", "1d", "1/3", "2/3", 0.5], ["Zn", "1f", "2/3", "1/3", 0.5], ["F", "6l", 0.392, 0.0328, 0.7004]], "relaxed_in": "r²SCAN", "starting_structure": "a calculated one from the Alexandria database"}, "values": {"mean_charges_e": {"K": 0.92, "Cd": 1.54, "Zn": 1.68, "F": -0.69}, "mean_basin_volumes_Å3": {"K": 20.9, "Cd": 14.6, "Zn": 7.6, "F": 16.7}}, "ground_state": {"method": "r²SCAN", "program": "our DFT code", "energy_above_hull_meV_per_atom": 78, "magnetic_order": "ferromagnetic", "kind_of_order_is_decided_in_this_method": false}, "notes_on_the_results": {"notes": ["The basins leave out 4% of the cell, where the density is under 0.001 electrons per bohr³.", "The remaining notes are on the crystal's structure and ground state.", "The magnetic order is undecided, since the lowest states are too close to rank with confidence.", "The Zn ions lie on a symmetry axis and, by a rough count from the net moment, may have their d level partly filled. Uniform strains that split it led to no clearly lower state, but no run started from a Jahn–Teller distortion that alternates from ion to ion. So r²SCAN could have missed a gap that needs such a distortion, or an order of the orbitals or charges."]}, "run_times": {"this_property": ["Our DFT code, r²SCAN single point with Bader charges (9 atoms, 768 k-points, spin-polarised): 47 s on 16 vCPUs (Intel Xeon)."]}}